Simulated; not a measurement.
{"formula": "CaAg4Ga2", "space_group": "P4_2/mnm", "property": "plasma frequency and Fermi velocity", "method": {"name": "r²SCAN", "program": "The DFT code and BoltzTraP2 26.3.1", "known_error": "In our tests on 28 metals, its plasma frequencies missed the measured ones by 13% in the median and were mostly too high, most of all in the magnets Fe and FeSn, at 1.7 and 2.6 times the measured."}, "notes": ["BoltzTraP2 interpolated the bands from 1296 irreducible k-points. The sums over the Fermi surface are at 300 K, without spin–orbit coupling. The plasma frequency is Drude's, unscreened. All electrons are taken to have one mean free path λ, which isn't calculated. Correlations that make electrons heavier are left out."], "values": {"plasma_frequency_eV": 5.23, "rms_fermi_velocity_1e5_m_per_s": 7.62, "resistivity_times_mean_free_path_1e-16_ohm_m2": 14.6, "lowest_plasma_frequency_eV": 5.06, "highest_plasma_frequency_eV": 5.57, "resistivity_times_mean_free_path_along_best_axis_1e-16_ohm_m2": 13.5, "resistivity_times_mean_free_path_along_worst_axis_1e-16_ohm_m2": 15.2}, "structure": {"cell": {"a": 8.132, "c": 4.098}, "sites": [["Ca", "2a", 0, 0, 0], ["Ag", "8i", 0.164, 0.5841, 0], ["Ga", "4f", 0.2843, 0.2843, 0]], "relaxed_in": "r²SCAN", "starting_structure": "a calculated one from the Alexandria database"}, "ground_state": {"method": "r²SCAN", "program": "dft", "energy_above_hull_meV_per_atom": 49, "magnetic_order": "none"}, "notes_on_the_results": {"notes": ["The plasma frequency is 5.06 eV in the ab plane and 5.57 along c, with a root mean square of 5.23. On their own k-mesh, these sums have 0.35 states per eV and atom at the Fermi level.", "The resistivity times λ is 15.2 × 10⁻¹⁶ Ω m² in the ab plane and 13.5 along c, with a harmonic mean of 14.6."]}, "run_times": {"this_property": ["r²SCAN single point with band energies, 10 runs (14 atoms, 160 k-points): from 6 s (bands at 42 k-points) to 33 s (bands at 648 k-points) on 16 vCPUs, summing to 3.5 min.", "BoltzTraP2, band interpolation and Boltzmann transport, 5 runs (14 atoms, 8 bands): from 6 s (42 irreducible k-points) to 22 s (1,296 irreducible k-points) on 4 vCPUs (AMD EPYC), summing to 57 s.", "Together these used 59 vCPU-minutes."]}}